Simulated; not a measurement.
{"formula": "K3CuF6", "space_group": "P2_1/c", "property": "effective masses", "method": {"name": "r²SCAN without spin–orbit coupling or phonons, as the bare bands' conductivity masses, averaged over each edge's carriers at 300 K", "program": "The DFT code and BoltzTraP2 26.3.1"}, "notes": ["A carrier's mass is the harmonic mean over directions.", "The distance to the next band is the least at one k-point, among the states within 0.1 eV of the edge.", "The moments are held in their order, which a real crystal may have lost at 300 K. Another order, even of nearly the same energy, can halve or double a heavy mass.", "Values are capped at 50 mₑ. A heavier mass is only rough, and the interpolation's noise can make it far too light.", "The remaining notes are on the crystal's structure and ground state.", "r²SCAN can choose the wrong magnetic order, or give one to a crystal that really has none."], "caution": "Some of these results are doubtful; see the notes after them.", "values": {"electron_mass_mₑ": "over 50", "electron_masses_by_direction_mₑ": {"along b": "over 50", "along c": "over 50", "normal to the bc plane": "over 50"}, "electron_density_of_states_mass_mₑ": 34, "effective_density_of_conduction_states_at_300_K_per_cm3": 4.9e+21, "distance_to_the_next_conduction_band_of_its_spin_eV": 0.0, "hole_mass_mₑ": "over 50", "hole_masses_by_direction_mₑ": {"along b": "over 50", "at 6° from c": "over 50", "at 6° from the normal to the bc plane": "over 50"}, "hole_density_of_states_mass_mₑ": 39, "effective_density_of_valence_states_at_300_K_per_cm3": 6.2e+21, "distance_to_the_next_valence_band_of_its_spin_eV": 0.0}, "structure": {"cell": {"a": 6.022, "b": 6.182, "c": 10.437, "beta": 124.78}, "sites": [["K", "2a", 0, 0, 0], ["K", "4e", 0.2633, 0.048, 0.7503], ["Cu", "2d", 0.5, 0, 0.5], ["F", "4e", 0.2054, 0.0303, 0.2888], ["F", "4e", 0.2855, 0.6736, 0.0392], ["F", "4e", 0.3839, 0.248, 0.0507]], "relaxed_in": "r²SCAN", "starting_structure": "a calculated one from the Alexandria database"}, "ground_state": {"method": "r²SCAN", "program": "dft", "energy_above_hull_meV_per_atom": 0, "magnetic_order": "antiferromagnetic", "kind_of_order_is_decided_in_this_method": false}, "notes_on_the_results": {"notes": ["Electrons: 93 mₑ along b, 880 along c and 23000 normal to the bc plane, with a harmonic mean of 250. Their density-of-states mass, with all bands and valleys, is 33.5 mₑ. Two bands of one spin meet at the edge, to within 5 meV.", "Holes: 280 mₑ along b, 520 at 6° from c and 2900 at 6° from the normal to the bc plane, with a harmonic mean of 510. Their density-of-states mass, with all bands and valleys, is 39.2 mₑ. At the edge's own wavevector, the next band of its spin lies 0.01 eV lower. Among the states within 0.1 eV of the edge, that vertical distance falls to zero.", "The gap of these bands, 2.33 eV, is well under HSE06's, 4.37, but HSE06 can overstate the gaps of such compounds, so either may be the nearer.", "The magnetic cell is twice as large as the crystal's primitive cell. That folds the bands, so the next band can be the same one, brought from another wavevector.", "The remaining notes are on the crystal's structure and ground state.", "The magnetic order is undecided, since the lowest states are too close to rank with confidence.", "The gap depends on the order: in r²SCAN and on the same k-points, another state, with a net moment of 2.0 μB per formula unit, has a gap that is 0.13 eV narrower.", "Without a U, the gap in r²SCAN of a compound with moments on an open d shell can be several times too narrow."], "on_the_method": {"known_error": "We have no test on magnets or on bands as narrow as its electrons' and holes', whose masses depend strongly on the functional, and whose real carriers often hop as small polarons."}}, "run_times": {"this_property": ["r²SCAN single point with band energies, 6 runs (40 atoms, 54 k-points, spin-polarised): from 74 s (bands at 33 k-points) to 4.5 min (bands at 160 k-points) on 16 vCPUs (Intel Xeon), summing to 18 min.", "BoltzTraP2, band interpolation and Boltzmann transport (40 atoms, 16 bands, 33 irreducible k-points): 4 s on 4 vCPUs (AMD EPYC).", "Together these used 4.7 vCPU-hours."]}}